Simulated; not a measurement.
{"film": "amorphous In–Ga–Zn oxide (In:Ga:Zn = 2:3:1)", "defect": "one Cl in place of an O", "method": "Plane-wave PAW DFT in our DFT code, at the one k-point (¼, ¼, ¼) and at the film's own fixed lattice. r²SCAN found the structures, with the middle of a smooth cutoff at 330 eV in the searches and then at 540 eV. HSE06, DD-PBE0 and HISS are single points at those structures, at 510 eV. DD-PBE0 has 1/ε∞ = 0.282 of exact exchange, by the film's calculated ε∞, and HISS is a double range-separated hybrid. An even number of electrons was relaxed without spin, and then tested for a lower magnetic state in r²SCAN, but not in the hybrids. \"HSE06, relaxed\" is no single point, but has each structure converged again in HSE06. At each charge DFT relaxed starting structures about the site. Where a first round of those gave a form of the wanted sort, with an even number of electrons, a learned potential proposed more. The lowest form of that sort was taken, which needn't be the lowest in the cell. Where hops were searched, it then settled, step by step, into any lower minimum that it reaches with its charge kept, either over less than 0.2 eV or, if that minimum is no hop away, by a way no higher than its lowest hop. The film wasn't annealed about it. At +1 it's the ion Cl⁻ at the chosen O's site, or within 2.5 Å of it. At −1, r²SCAN searched for a form that traps two further electrons on metals, of which one lies within 4.2 Å of that site or of the ion. Where there is none, or the level (+1/−1) lies over the conduction edge, it's a shallow donor as far as this search shows, and any such trap is at most metastable. Its starts had the ion at or beside its site, so that form and level are for an ion that has had no time to diffuse away. Parting into a neutral vacancy and a distant ion is often lower, and is estimated apart, where both were calculated. That adds the vacancy's formation energy to that of the added ion that is its cell's lowest in r²SCAN, with no interaction or barrier. Charge 0 wasn't searched, since all three traps of one electron that we tested gave it to the band in a larger cell. A formation energy has the Fermi level at the same method's conduction edge, counts Cl from ½Cl₂ and O from ½O₂ at rest, and has Kumagai and Oba's correction for a charge's images. A level (q/q′) is the Fermi level at which those charges' lowest forms tie. Unless they say otherwise, levels are counted from the same method's conduction edge in the perfect cell, with its atoms at rest, so a positive one is in the band. The valence edge is that cell's highest filled level, and a level under it means that the holes would rather be in the band. Two charges' forms may lie at different places, and what is calculated from both then includes the energy of that move. A site that has no such form, as one that traps nothing, has no value. Two sites that lead to one form count once. Each quantity is over the sites that have it in all the methods shown, if there are at least four, and a method that lacks over a fifth of its sites isn't shown. Any groups are by the metals about the defect's anion, or for a level or a filling about the O that was taken out.", "film's_making": "The film is modelled by 8 cubic, periodic and stoichiometric cells of 174 atoms, with no surface and no hydrogen of their own. A learned potential cooled each from a melt, at 10 K/ps from 1,900 to 700 K, at no pressure. r²SCAN relaxed the cells to zero pressure, though a cube keeps a shear stress of about 1 GPa, and aged them: it put a vacancy (neutral, and +2) or a proton at each O, or a hydride beside each metal atom, relaxed, undid that and relaxed again, and kept any form that was over 0.04 eV lower with no O–O or metal–metal bond. A wider search can still find lower ones. A sputtered or ALD film isn't made so, and its structure may differ.", "known_errors": {"levels": "At 30 sites of ten such defects in three compositions, r²SCAN's search was repeated with up to twice the starts and other random shakes. Of their 55 forms, 51 kept their energy within 0.05 eV. The other four differed by 0.3 to 0.5 eV (20 to 35% of r²SCAN's mean gap), two each way, so a search can miss a lower form. The two that fell were among the five traps beside F or Cl, so the level (+1/−1) may well be too high, there by 0.15 eV. In cells four times as large, relaxed again in r²SCAN at the lower cutoff and with no new search, 55 formation energies moved by 0.13 eV, and 39 levels by 0.12 (root mean squares; both about 9% of that gap). Those of charged added O, of two holes and of two trapped electrons moved by up to 0.5. At the same structures, 16 r²SCAN levels differed in VASP by 0.04 eV, and 47 formation energies by 0.08 (root mean squares; 3 and 6% of that gap). At 15 sites this defect's formation energy at +1 was higher there, by 0.13 eV (9%) on average, for a reason that we haven't traced. From each method's conduction edge, 27 two-electron levels of added O, and of N, F or Cl in an O's place, lay on average 0.60 eV higher in r²SCAN than in the RPA with G₀W₀'s edge, and 0.42 higher in HSE06 (20 and 14% of G₀W₀'s gap). DD-PBE0's and HISS's differed from the RPA's by 2 and 4% of it (root mean squares)."}, "lab_check": {"levels": "No energy or level of this defect in an amorphous film was compared with a measurement, so those and their trends with composition are unchecked. In crystals, the enthalpies of making ZnCl₂, GaCl₃ and InCl₃ from their metals' oxides and Cl₂, with O₂ given off, were compared with measured ones, at 298 K and with r²SCAN's harmonic modes. HSE06's were 0.06 eV off for each Cl (a root mean square; 25% of these small enthalpies), within our bar of 0.2 eV, r²SCAN's 28%, DD-PBE0's 24% and HISS's 9%. HSE06's changes between metals were off by 12% of the measured changes, within our bar of 50%. None has dispersion, which would lower these open crystals, so errors may cancel there. HSE06's gap of amorphous InGaZnO₄ is 21% under measured ones, and DD-PBE0's and HISS's are 8 to 9% over."}, "density_g/cm³": 5.81, "sites": "8 in 8 cells, each an O that was chosen at random, apart from its cell's others", "of_which_had_their_hops_searched,_and_so_could_settle_lower": 8, "mean_gap_eV": {"r²SCAN": 1.55, "HSE06": 2.67, "DD-PBE0": 3.68, "HISS": 3.62, "HSE06, relaxed": 2.73}, "sites_with_a_form_from_r²SCAN's_search,_by_charge": {"+1": 8, "−1": 8}, "sites_with_both_even_charges,_by_the_stablest_at_the_conduction_edge": {"r²SCAN": {"+1": 8}, "HSE06": {"+1": 8}, "DD-PBE0": {"+1": 5, "−1": 3}, "HISS": {"+1": 6, "−1": 2}, "HSE06, relaxed": {"+1": 6, "−1": 1}}, "the level (+1/−1) from the conduction edge, in eV": {"sites": 7, "mean": {"r²SCAN": 0.71, "HSE06": 0.53, "DD-PBE0": 0.13, "HISS": 0.28, "HSE06, relaxed": 0.49}, "standard_deviation": {"r²SCAN": 0.39, "HSE06": 0.42, "DD-PBE0": 0.44, "HISS": 0.48, "HSE06, relaxed": 0.43}, "least": {"r²SCAN": 0.21, "HSE06": 0.03, "DD-PBE0": -0.37, "HISS": -0.27, "HSE06, relaxed": -0.01}, "most": {"r²SCAN": 1.33, "HSE06": 1.21, "DD-PBE0": 0.82, "HISS": 1.05, "HSE06, relaxed": 1.17}, "note": "At 4 of the 7 the trap is shallow in r²SCAN, and a larger cell may not hold it."}, "the formation energy at charge +1, in eV": {"sites": 7, "mean": {"r²SCAN": 1.86, "HSE06": 2.13, "DD-PBE0": 2.52, "HISS": 2.52, "HSE06, relaxed": 2.18}, "standard_deviation": {"r²SCAN": 0.35, "HSE06": 0.35, "DD-PBE0": 0.35, "HISS": 0.38, "HSE06, relaxed": 0.36}, "least": {"r²SCAN": 1.13, "HSE06": 1.39, "DD-PBE0": 1.77, "HISS": 1.73, "HSE06, relaxed": 1.41}, "most": {"r²SCAN": 2.13, "HSE06": 2.39, "DD-PBE0": 2.79, "HISS": 2.82, "HSE06, relaxed": 2.48}}, "the formation energy at charge −1, in eV": {"sites": 8, "mean": {"r²SCAN": 3.26, "HSE06": 3.21, "DD-PBE0": 2.8, "HISS": 3.13, "HSE06, relaxed": 3.17}, "standard_deviation": {"r²SCAN": 0.58, "HSE06": 0.59, "DD-PBE0": 0.6, "HISS": 0.61, "HSE06, relaxed": 0.59}, "least": {"r²SCAN": 2.46, "HSE06": 2.28, "DD-PBE0": 1.85, "HISS": 2.13, "HSE06, relaxed": 2.23}, "most": {"r²SCAN": 3.84, "HSE06": 3.81, "DD-PBE0": 3.41, "HISS": 3.83, "HSE06, relaxed": 3.8}, "note": "At 4 of the 8 the trap is shallow in r²SCAN, and a larger cell may not hold it."}, "the Fermi level at which the ion at charge +1 would take two electrons and part into a neutral vacancy and a distant ion, from the conduction edge, in eV": {"sites": 6, "mean": {"r²SCAN": 0.41, "HSE06": 0.23, "DD-PBE0": -0.18, "HISS": -0.07, "HSE06, relaxed": 0.19}, "standard_deviation": {"r²SCAN": 0.44, "HSE06": 0.44, "DD-PBE0": 0.44, "HISS": 0.46, "HSE06, relaxed": 0.44}, "least": {"r²SCAN": -0.2, "HSE06": -0.36, "DD-PBE0": -0.77, "HISS": -0.63, "HSE06, relaxed": -0.39}, "most": {"r²SCAN": 1.03, "HSE06": 0.82, "DD-PBE0": 0.41, "HISS": 0.52, "HSE06, relaxed": 0.79}, "note": "Those that have it needn't be typical."}, "the energy of filling the same site's vacancy from ½Cl₂, from charge 0 to +1, with electrons at the conduction edge, in eV": {"sites": 6, "mean": {"r²SCAN": -1.84, "HSE06": -1.35, "DD-PBE0": -1.02, "HISS": -1.35, "HSE06, relaxed": -1.3}, "standard_deviation": {"r²SCAN": 0.67, "HSE06": 0.67, "DD-PBE0": 0.67, "HISS": 0.69, "HSE06, relaxed": 0.67}, "least": {"r²SCAN": -2.44, "HSE06": -1.87, "DD-PBE0": -1.57, "HISS": -2.05, "HSE06, relaxed": -1.8}, "most": {"r²SCAN": -0.77, "HSE06": -0.24, "DD-PBE0": 0.1, "HISS": -0.2, "HSE06, relaxed": -0.2}, "note": "Those that have it needn't be typical."}, "the energy of filling the same site's vacancy from ½Cl₂, from charge +2 to +1, with electrons at the conduction edge, in eV": {"sites": 6, "mean": {"r²SCAN": -1.94, "HSE06": -1.86, "DD-PBE0": -2.37, "HISS": -2.5, "HSE06, relaxed": -1.9}, "standard_deviation": {"r²SCAN": 0.47, "HSE06": 0.5, "DD-PBE0": 0.51, "HISS": 0.6, "HSE06, relaxed": 0.49}, "least": {"r²SCAN": -2.35, "HSE06": -2.42, "DD-PBE0": -2.99, "HISS": -3.42, "HSE06, relaxed": -2.46}, "most": {"r²SCAN": -1.25, "HSE06": -1.18, "DD-PBE0": -1.68, "HISS": -1.77, "HSE06, relaxed": -1.21}, "note": "Those that have it needn't be typical."}}